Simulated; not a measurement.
{"material": "Be₅Au on ZnO(0001)", "family": "contacts to zinc oxide and gallium oxide", "design": {"semiconductor": "ZnO", "face": "(0001)", "contact": "Be5Au"}, "name": "Be₅Au on ZnO(0001)", "semiconductor": "ZnO", "semiconductor_face": "(0001)", "contact": "Be5Au", "contact_structure": "relaxed from COD 1510596", "contact_space_group": "F-43m", "spin": "none, so any magnetic order is left out", "terminating_element": null, "segregated_element": null, "method": "Periodic cells of alternating semiconductor and contact, each with two interfaces and its own orientation of the contact, which takes the strain. The learned potential PET-MAD chose each cell's endings and arrangement. Our DFT code then relaxed all but the semiconductor's middle in r²SCAN (PAW, 480 eV). A barrier joins r²SCAN's Fermi level to the bulk's HSE06 band edges through the electrostatic potential in that middle, with spin–orbit coupling in the valence edge. It is the named face's, and the interface energy is the mean of that face's and the opposite one's. The interface energy is against the bulk semiconductor and the strained contact, whose strain energy is the learned potential's, at the chemical potentials given, which are in the middle of any range that is left free, and against the pure element for any added atoms. That with no reservoir has each cell at the potentials that favour it least, of those that the two crystals allow. A relaxation has settled once its forces are under 0.12 eV/Å and the next step promises under 0.03 eV, or once they are under 0.35 eV/Å and two steps have gained under 0.03 eV.", "check_against_measurements": {"summary": "This method failed its comparison with measurements on such contacts. Against published electron barriers of 28 contacts on ZnO and β-Ga₂O₃, it was 0.57 eV off (root mean square), and 0.28 eV too low on average. The difference between two contacts was 0.75 eV off, which is worse than the 0.25 eV of predicting none, as it makes barriers vary with the metal far more than measured ones do. Compounds and interface energies are unchecked. That comparison came before the search was made to favour stoichiometric faces, and a rerun of most of its cases was still worse than predicting none. The calculated gaps of ZnO and β-Ga₂O₃ are only 2.50 and 4.19 eV, against a measured 3.35 (as quoted in Allen's thesis, University of Canterbury, 2008) and 4.88 (as quoted by Mock et al., Physical Review B 96, 245205, 2017), so hole barriers are probably too low. So these values are this method's, and aren't known to be a real contact's.", "properties": {}}, "notes": ["on this polar face the barrier is rough, as the potential's slope in the semiconductor's middle is followed in a straight line to the face", "every interface is clean and at 0 K; the search lets the outer 3 to 4 Å of each crystal mix, which for a reactive metal can take up most or all of the contact, as that may be only 11 Å thick", "the search is short and can miss the lowest arrangement, and the barriers have no image lowering or band bending", "the k-mesh is shifted to leave out the zone's centre, so states at a band's very edge aren't sampled; a negative barrier means that the Fermi level lies in the band, and its size is rough", "VASP supplied the band edges' small steps from the k-mesh to the true extrema, and the spin–orbit shift", "in choosing the cells, any more or less O than a stoichiometric face has was priced at whichever end of the semiconductor's range of chemical potentials favours it least", "the search could add or remove outer atoms, so the element that meets the contact needn't be the one that usually ends this face"], "caution": "Some of these results are doubtful; see the notes after them.", "electron_barrier_eV": -0.94, "hole_barrier_eV": 3.44, "hse06_band_gap_eV": 2.5, "interface_energy_J_per_m2": -3.75, "interface_energy_with_no_reservoir_J_per_m2": -1.66, "values_are": "means over the cells", "cells_without_a_result": 0, "barrier_standard_error_eV": 0.27, "barrier_standard_error_is": "from the 0.27 eV by which such a contact's cells usually scatter", "chemical_potentials_against_the_elements_eV": {"Zn": -1.64, "O": -1.64, "Be": -0.05, "Au": -0.27}, "cells": [{"contact_face": "(111)", "contact_strains_percent": [-0.6, -0.6], "area_angstrom2": 63.6, "formula": "Au16Be84O66Zn56", "electron_barrier_eV": -0.94, "hole_barrier_eV": 3.44, "interface_energy_J_per_m2": -3.75, "rough_electron_barrier_at_the_opposite_face_eV": -0.29, "depth_of_the_deepest_atom_whose_bonding_differs_from_the_bulks_angstrom": 5.5, "k_mesh": [4, 4, 1], "largest_force_eV_per_angstrom": 0.038, "relaxation_settled": true, "thickest_mixed_layer_angstrom": 1.8, "contact_atoms": 100, "contact_atoms_over_3.6_angstrom_from_the_semiconductors": 62, "structure_from_the_learned_potential": {"lattice_angstrom": [[-1.619, 8.415, 0.0], [-6.478, -5.61, 0.0], [-3.545, 0.634, 38.641]], "species": ["Be", "Be", "Be", "Be", "Be", "Be", "Be", "Be", "Au", "Au", "Au", "Au", "Be", "Be", "O", "Be", "Be", "Be", "Be", "Be", "O", "O", "O", "O", "O", "O", "O", "Zn", "Zn", "Zn", "Zn", "Zn", "Zn", "Zn", "O", "O", "O", "O", "O", "O", "O", "Zn", "Zn", "Zn", "Zn", "Zn", "Zn", "Zn", "O", "O", "O", "O", "O", "O", "O", "Zn", "Zn", "Zn", "Zn", "Zn", "Zn", "Zn", "O", "O", "O", "O", "O", "O", "O", "Zn", "Zn", "Zn", "Zn", "Zn", "Zn", "Zn", "O", "O", "O", "O", "O", "O", "O", "Zn", "Zn", "Zn", "Zn", "Zn", "Zn", "Zn", "O", "O", "O", "O", "O", "O", "O", "Zn", "Zn", "Zn", "Zn", "Zn", "Zn", "Zn", "O", "O", "O", "O", "O", "O", "O", "Zn", "Zn", "Zn", "Zn", "Zn", "Zn", "Zn", "Zn", "Zn", "O", "Zn", "Zn", "O", "O", "O", "Zn", "Zn", "O", "Zn", "O", "O", "Be", "Be", "Be", "O", "O", "O", "Be", "O", "O", "Be", "Be", "O", "O", "Be", "O", "Be", "Be", "O", "Be", "Be", "Be", "Be", "Be", "Be", "Be", "Be", "Au", "Au", "Au", "Au", "Be", "Be", "Be", "Be", "Be", "Be", "Be", "Be", "Be", "Be", "Be", "Be", "Be", "Be", "Be", "Be", "Be", "Be", "Be", "Be", "Au", "Au", "Au", "Au", "Be", "Be", "Be", "Be", "Be", "Be", "Be", "Be", "Be", "Be", "Be", "Be", "Be", "Be", "Be", "Be", "Be", "Be", "Be", "Be", "Au", "Au", "Au", "Au", "Be", "Be", "Be", "Be", "Be", "Be", "Be", "Be", "Be", "Be", "Be", "Be"], "cartesian_positions_angstrom": [[-7.946, 2.458, -14.981], [-7.031, -1.808, -14.91], [-4.684, 5.235, -14.876], [-3.913, 0.998, -14.816], [-6.196, 0.504, -14.289], [-5.508, -3.685, -14.264], [-2.198, -1.011, -14.274], [-3.154, 3.269, -14.113], [-2.034, 5.873, -14.004], [-5.711, 2.817, -13.977], [-1.504, 1.247, -13.934], [-4.583, -1.332, -13.965], [-7.898, 2.953, -12.556], [-3.209, -0.002, -12.458], [-3.127, 3.547, -12.458], [-1.744, 2.766, -12.193], [-6.854, -0.422, -12.218], [-3.063, 5.124, -12.174], [-5.498, -2.457, -12.117], [-4.545, 2.938, -12.082], [-6.993, -1.968, -12.017], [-8.044, 2.843, -11.023], [-3.24, 0.015, -10.939], [-6.538, 0.08, -10.767], [-3.233, 5.538, -10.727], [-4.963, -2.827, -10.726], [-4.756, 2.783, -10.601], [-1.564, -0.928, -10.269], [-6.48, 1.931, -10.16], [-4.857, -0.849, -10.134], [-6.804, -3.706, -10.104], [-4.952, 4.719, -10.043], [-2.907, 1.956, -10.048], [-1.573, 4.472, -9.984], [-1.606, -0.927, -8.298], [-6.491, 1.884, -8.2], [-4.853, -0.925, -8.197], [-6.48, -3.756, -8.161], [-4.863, 4.695, -8.12], [-3.247, 1.841, -8.113], [-1.602, 4.666, -8.077], [-3.237, 5.646, -7.517], [-4.867, 2.799, -7.515], [-1.63, 8.4, -7.516], [-3.214, -0.035, -7.517], [-4.886, -2.794, -7.506], [-6.45, 0.033, -7.498], [-1.623, 2.774, -7.455], [-4.863, -2.8, -5.547], [-6.471, 0.008, -5.543], [-3.234, -0.01, -5.56], [-4.861, 2.808, -5.549], [-0.006, -0.003, -5.56], [-1.621, 2.801, -5.512], [-3.237, 5.622, -5.558], [-6.472, -3.747, -4.893], [-1.62, 4.683, -4.901], [-4.857, -0.935, -4.896], [-6.479, 1.877, -4.896], [-1.619, -0.934, -4.89], [-3.252, 1.86, -4.899], [-4.856, 4.678, -4.906], [-6.478, -3.74, -2.929], [-1.619, 4.675, -2.929], [-4.858, -0.935, -2.929], [-6.478, 1.87, -2.929], [-1.619, -0.935, -2.929], [-3.239, 1.87, -2.929], [-4.858, 4.675, -2.929], [-4.858, -2.805, -2.296], [-6.478, 0.0, -2.296], [-3.239, 0.0, -2.296], [-4.858, 2.805, -2.296], [0.0, 0.0, -2.296], [-1.619, 2.805, -2.296], [-3.239, 5.61, -2.296], [-4.858, -2.805, -0.316], [-6.478, 0.0, -0.316], [-3.239, 0.0, -0.316], [-4.858, 2.805, -0.316], [0.0, 0.0, -0.316], [-1.619, 2.805, -0.316], [-3.239, 5.61, -0.316], [-6.478, -3.74, 0.316], [-1.619, 4.675, 0.316], [-4.858, -0.935, 0.316], [-6.478, 1.87, 0.316], [-1.619, -0.935, 0.316], [-3.239, 1.87, 0.316], [-4.858, 4.675, 0.316], [-6.478, -3.74, 2.296], [-1.619, 4.675, 2.296], [-4.858, -0.935, 2.296], [-6.478, 1.87, 2.296], [-1.619, -0.935, 2.296], [-3.239, 1.87, 2.296], [-4.858, 4.675, 2.296], [-4.858, -2.805, 2.929], [-6.478, 0.0, 2.929], [-3.239, 0.0, 2.929], [-4.858, 2.805, 2.929], [0.0, 0.0, 2.929], [-1.619, 2.805, 2.929], [-3.239, 5.61, 2.929], [-4.942, -2.804, 4.878], [-6.48, 0.054, 4.928], [-3.245, -0.013, 5.006], [-4.857, 2.883, 4.888], [0.063, -0.046, 4.966], [-1.615, 2.762, 4.972], [-3.248, 5.61, 4.881], [-6.47, -3.808, 5.568], [-1.616, 4.685, 5.433], [-4.924, -0.965, 5.506], [-6.356, 1.906, 5.842], [-1.567, -0.963, 5.517], [-3.298, 1.892, 5.308], [-4.913, 4.746, 5.663], [-1.627, 2.824, 8.068], [-3.363, -0.215, 7.868], [-1.737, 4.636, 7.44], [-5.2, 2.439, 8.176], [-3.59, 5.311, 7.701], [-5.017, -1.104, 7.557], [-1.681, -1.089, 7.562], [-6.469, -3.837, 7.666], [-0.127, -0.097, 8.172], [-6.594, 0.041, 7.915], [-3.178, 1.63, 8.299], [-4.576, -3.115, 7.76], [-7.039, 1.559, 9.11], [-4.763, 4.28, 8.983], [-3.04, 1.809, 9.98], [-4.043, 3.683, 10.252], [-6.848, 1.001, 10.517], [-2.422, 3.38, 10.118], [-6.673, -0.559, 10.588], [-4.509, 2.093, 10.474], [-1.202, 3.895, 10.833], [-4.044, -1.513, 10.752], [-2.081, 0.74, 10.726], [-2.701, -0.639, 11.056], [-5.541, -1.512, 11.036], [-6.808, 1.966, 11.729], [-6.669, -2.804, 11.514], [-3.209, -2.606, 11.538], [-4.704, 4.25, 11.698], [-1.093, 1.451, 11.7], [-5.351, 2.577, 11.661], [-1.922, -1.743, 11.817], [-7.22, 1.723, 13.197], [-6.593, -2.569, 13.174], [-4.187, 4.184, 13.242], [-1.651, -1.606, 13.327], [-3.452, 0.326, 13.681], [-5.724, -0.272, 13.7], [-2.545, 2.515, 13.713], [-5.027, -4.364, 13.771], [-0.918, 0.735, 14.031], [-1.71, 4.861, 14.081], [-4.236, -2.109, 14.164], [-4.961, 2.099, 14.194], [-5.377, 4.213, 15.428], [-2.128, 7.011, 15.292], [-4.584, -0.007, 15.529], [-1.331, 2.802, 15.474], [-3.759, 5.591, 15.298], [-7.005, 2.803, 15.426], [-2.942, 1.403, 15.531], [-6.211, -1.405, 15.48], [-3.341, 3.512, 15.434], [-6.608, 0.698, 15.397], [-2.548, -0.708, 15.396], [-5.795, -3.504, 15.513], [-4.973, 2.088, 16.832], [-1.744, 4.906, 16.753], [-4.157, -2.104, 16.794], [-0.926, 0.682, 16.748], [-4.154, 4.457, 17.182], [-7.43, 1.621, 17.172], [-3.339, 0.209, 17.244], [-6.608, -2.57, 17.224], [-5.788, -0.234, 17.672], [-2.554, 2.56, 17.676], [-4.976, -4.455, 17.65], [-1.737, -1.643, 17.592], [-6.195, 1.872, 18.97], [-2.951, 4.676, 18.965], [-5.378, -2.349, 18.982], [-2.137, 0.456, 18.984], [-4.577, 3.265, 18.974], [-1.343, 6.068, 18.961], [-3.76, -0.953, 18.982], [-0.52, 1.857, 18.985], [-4.172, 1.166, 18.988], [-0.932, 3.97, 18.985], [-3.36, -3.043, 18.964], [-0.125, -0.239, 18.964], [-5.783, -0.244, 20.379], [-2.554, 2.562, 20.355], [-4.978, -4.459, 20.369], [-1.727, -1.643, 20.4], [-4.995, 2.117, 20.74], [-1.741, 4.899, 20.724], [-4.168, -2.145, 20.73], [-0.914, 0.698, 20.731], [-6.593, -2.595, 21.168], [-3.363, 0.229, 21.136], [-7.398, 1.639, 21.168], [-4.178, 4.42, 21.163], [-6.976, -0.497, 22.487], [-3.786, 2.346, 22.542], [-6.213, -4.65, 22.602], [-2.909, -1.89, 22.465], [-5.385, 0.897, 22.483], [-2.16, 3.73, 22.529], [-4.56, -3.28, 22.626], [-1.332, -0.486, 22.488], [-4.964, -1.177, 22.494], [-1.776, 1.638, 22.5], [-5.814, 3.024, 22.62], [-2.517, 5.851, 22.501]]}, "structure_relaxed_in_r2scan": {"lattice_angstrom": [[-1.619, 8.415, 0.0], [-6.478, -5.61, 0.0], [-3.515, 0.633, 38.634]], "species": ["Be", "Be", "Be", "Be", "Be", "Be", "Be", "Be", "Au", "Au", "Au", "Au", "Be", "Be", "O", "Be", "Be", "Be", "Be", "Be", "O", "O", "O", "O", "O", "O", "O", "Zn", "Zn", "Zn", "Zn", "Zn", "Zn", "Zn", "O", "O", "O", "O", "O", "O", "O", "Zn", "Zn", "Zn", "Zn", "Zn", "Zn", "Zn", "O", "O", "O", "O", "O", "O", "O", "Zn", "Zn", "Zn", "Zn", "Zn", "Zn", "Zn", "O", "O", "O", "O", "O", "O", "O", "Zn", "Zn", "Zn", "Zn", "Zn", "Zn", "Zn", "O", "O", "O", "O", "O", "O", "O", "Zn", "Zn", "Zn", "Zn", "Zn", "Zn", "Zn", "O", "O", "O", "O", "O", "O", "O", "Zn", "Zn", "Zn", "Zn", "Zn", "Zn", "Zn", "O", "O", "O", "O", "O", "O", "O", "Zn", "Zn", "Zn", "Zn", "Zn", "Zn", "Zn", "Zn", "Zn", "O", "Zn", "Zn", "O", "O", "O", "Zn", "Zn", "O", "Zn", "O", "O", "Be", "Be", "Be", "O", "O", "O", "Be", "O", "O", "Be", "Be", "O", "O", "Be", "O", "Be", "Be", "O", "Be", "Be", "Be", "Be", "Be", "Be", "Be", "Be", "Au", "Au", "Au", "Au", "Be", "Be", "Be", "Be", "Be", "Be", "Be", "Be", "Be", "Be", "Be", "Be", "Be", "Be", "Be", "Be", "Be", "Be", "Be", "Be", "Au", "Au", "Au", "Au", "Be", "Be", "Be", "Be", "Be", "Be", "Be", "Be", "Be", "Be", "Be", "Be", "Be", "Be", "Be", "Be", "Be", "Be", "Be", "Be", "Au", "Au", "Au", "Au", "Be", "Be", "Be", "Be", "Be", "Be", "Be", "Be", "Be", "Be", "Be", "Be"], "cartesian_positions_angstrom": [[-7.95, 2.422, -14.961], [-7.082, -1.812, -14.867], [-4.688, 5.243, -14.82], [-3.898, 0.994, -14.765], [-6.266, 0.589, -14.268], [-5.54, -3.674, -14.228], [-2.226, -0.964, -14.27], [-3.133, 3.35, -14.078], [-2.095, 5.82, -14.054], [-5.682, 2.871, -14.017], [-1.476, 1.278, -13.956], [-4.687, -1.297, -13.951], [-7.837, 2.979, -12.573], [-3.276, -0.032, -12.47], [-3.118, 3.515, -12.424], [-1.74, 2.718, -12.174], [-6.798, -0.425, -12.26], [-3.02, 5.095, -12.181], [-5.549, -2.426, -12.085], [-4.549, 2.933, -12.094], [-7.05, -1.935, -11.88], [-8.018, 2.822, -11.036], [-3.246, -0.032, -10.945], [-6.469, 0.132, -10.806], [-3.213, 5.538, -10.736], [-4.978, -2.824, -10.708], [-4.741, 2.793, -10.601], [-1.55, -0.919, -10.295], [-6.455, 1.955, -10.154], [-4.85, -0.859, -10.124], [-6.834, -3.758, -10.098], [-4.956, 4.722, -10.07], [-2.888, 1.912, -10.048], [-1.509, 4.612, -10.037], [-1.602, -0.94, -8.313], [-6.494, 1.878, -8.196], [-4.85, -0.927, -8.19], [-6.474, -3.765, -8.157], [-4.864, 4.693, -8.139], [-3.254, 1.835, -8.116], [-1.591, 4.654, -8.134], [-3.231, 5.632, -7.538], [-4.864, 2.801, -7.522], [-1.634, 8.392, -7.515], [-3.204, -0.039, -7.521], [-4.883, -2.801, -7.511], [-6.449, 0.028, -7.496], [-1.623, 2.767, -7.47], [-4.862, -2.803, -5.549], [-6.472, 0.005, -5.545], [-3.231, -0.015, -5.561], [-4.862, 2.807, -5.552], [-0.007, -0.008, -5.558], [-1.621, 2.802, -5.522], [-3.234, 5.615, -5.575], [-6.474, -3.747, -4.897], [-1.62, 4.68, -4.9], [-4.854, -0.937, -4.897], [-6.478, 1.877, -4.897], [-1.618, -0.942, -4.892], [-3.25, 1.859, -4.903], [-4.854, 4.678, -4.908], [-6.478, -3.74, -2.929], [-1.619, 4.675, -2.929], [-4.858, -0.935, -2.929], [-6.478, 1.87, -2.929], [-1.619, -0.935, -2.929], [-3.239, 1.87, -2.929], [-4.858, 4.675, -2.929], [-4.858, -2.805, -2.296], [-6.478, 0.0, -2.296], [-3.239, 0.0, -2.296], [-4.858, 2.805, -2.296], [0.0, 0.0, -2.296], [-1.619, 2.805, -2.296], [-3.239, 5.61, -2.296], [-4.858, -2.805, -0.316], [-6.478, 0.0, -0.316], [-3.239, 0.0, -0.316], [-4.858, 2.805, -0.316], [0.0, 0.0, -0.316], [-1.619, 2.805, -0.316], [-3.239, 5.61, -0.316], [-6.478, -3.74, 0.316], [-1.619, 4.675, 0.316], [-4.858, -0.935, 0.316], [-6.478, 1.87, 0.316], [-1.619, -0.935, 0.316], [-3.239, 1.87, 0.316], [-4.858, 4.675, 0.316], [-6.478, -3.74, 2.296], [-1.619, 4.675, 2.296], [-4.858, -0.935, 2.296], [-6.478, 1.87, 2.296], [-1.619, -0.935, 2.296], [-3.239, 1.87, 2.296], [-4.858, 4.675, 2.296], [-4.858, -2.805, 2.929], [-6.478, 0.0, 2.929], [-3.239, 0.0, 2.929], [-4.858, 2.805, 2.929], [0.0, 0.0, 2.929], [-1.619, 2.805, 2.929], [-3.239, 5.61, 2.929], [-4.943, -2.808, 4.876], [-6.478, 0.049, 4.919], [-3.245, -0.013, 5.012], [-4.855, 2.886, 4.896], [0.07, -0.056, 4.987], [-1.61, 2.757, 4.973], [-3.258, 5.6, 4.878], [-6.464, -3.813, 5.592], [-1.622, 4.687, 5.436], [-4.93, -0.975, 5.522], [-6.341, 1.895, 5.836], [-1.563, -0.976, 5.529], [-3.292, 1.888, 5.278], [-4.918, 4.743, 5.667], [-1.624, 2.881, 8.115], [-3.38, -0.184, 7.851], [-1.734, 4.672, 7.439], [-5.212, 2.447, 8.216], [-3.586, 5.337, 7.736], [-5.036, -1.072, 7.569], [-1.694, -1.058, 7.575], [-6.487, -3.798, 7.694], [-0.162, -0.044, 8.213], [-6.598, 0.139, 7.86], [-3.17, 1.653, 8.294], [-4.572, -3.085, 7.789], [-7.111, 1.571, 9.128], [-4.764, 4.294, 8.99], [-3.047, 1.822, 9.963], [-4.065, 3.698, 10.277], [-6.906, 1.0, 10.528], [-2.432, 3.398, 10.118], [-6.687, -0.554, 10.596], [-4.527, 2.101, 10.452], [-1.222, 3.904, 10.876], [-4.042, -1.512, 10.715], [-2.086, 0.751, 10.711], [-2.673, -0.661, 10.983], [-5.543, -1.513, 11.0], [-6.827, 1.962, 11.736], [-6.678, -2.814, 11.508], [-3.232, -2.585, 11.589], [-4.698, 4.257, 11.706], [-1.076, 1.432, 11.697], [-5.352, 2.523, 11.677], [-1.906, -1.738, 11.77], [-7.215, 1.675, 13.205], [-6.617, -2.563, 13.193], [-4.171, 4.203, 13.234], [-1.674, -1.638, 13.289], [-3.437, 0.294, 13.663], [-5.745, -0.3, 13.699], [-2.528, 2.533, 13.705], [-5.023, -4.366, 13.717], [-0.93, 0.726, 14.031], [-1.711, 4.848, 14.078], [-4.217, -2.107, 14.117], [-4.928, 2.077, 14.174], [-5.377, 4.198, 15.395], [-2.123, 6.997, 15.234], [-4.583, -0.025, 15.509], [-1.329, 2.793, 15.48], [-3.751, 5.583, 15.266], [-7.004, 2.793, 15.384], [-2.93, 1.387, 15.512], [-6.202, -1.415, 15.488], [-3.336, 3.492, 15.432], [-6.6, 0.675, 15.38], [-2.534, -0.718, 15.362], [-5.793, -3.51, 15.475], [-4.96, 2.063, 16.778], [-1.738, 4.864, 16.687], [-4.179, -2.135, 16.714], [-0.939, 0.674, 16.676], [-4.156, 4.468, 17.179], [-7.429, 1.639, 17.164], [-3.322, 0.209, 17.233], [-6.593, -2.577, 17.229], [-5.782, -0.244, 17.672], [-2.547, 2.555, 17.673], [-4.973, -4.458, 17.63], [-1.735, -1.65, 17.574], [-6.19, 1.863, 18.942], [-2.948, 4.671, 18.947], [-5.381, -2.356, 18.981], [-2.14, 0.449, 18.989], [-4.574, 3.259, 18.946], [-1.339, 6.07, 18.934], [-3.751, -0.952, 18.971], [-0.516, 1.861, 18.983], [-4.168, 1.157, 18.969], [-0.925, 3.964, 18.975], [-3.353, -3.05, 18.954], [-0.114, -0.248, 18.957], [-5.777, -0.239, 20.385], [-2.548, 2.561, 20.357], [-4.979, -4.447, 20.405], [-1.739, -1.633, 20.41], [-4.986, 2.116, 20.73], [-1.739, 4.904, 20.718], [-4.164, -2.148, 20.715], [-0.907, 0.701, 20.724], [-6.595, -2.568, 21.178], [-3.358, 0.243, 21.131], [-7.393, 1.633, 21.155], [-4.154, 4.425, 21.155], [-6.985, -0.48, 22.532], [-3.775, 2.343, 22.556], [-6.188, -4.647, 22.605], [-2.908, -1.855, 22.472], [-5.377, 0.91, 22.505], [-2.161, 3.749, 22.566], [-4.55, -3.289, 22.6], [-1.327, -0.464, 22.501], [-4.954, -1.167, 22.505], [-1.755, 1.655, 22.516], [-5.805, 3.028, 22.627], [-2.515, 5.872, 22.528]]}}], "notes_on_the_results": {"notes": ["in cell 1 one or more of the contact's atoms have at least four O neighbours, as in their oxide, which the mixed layer's thickness can miss; the barrier is that of this reacted interface", "in cell 1 the two interfaces together hold much more O than the semiconductor's formula gives, as the search could add and remove atoms; a real contact with less O to draw on could have another barrier", "at electron barriers under 0.37 eV the Fermi level is inside r²SCAN's own conduction band, whose electrons may hold the barrier up", "in its cell the two crystals have mixed, so the interface isn't abrupt: the barrier there is that of the mixed layer found, and not of the contact's own crystal and face, and the interface energy includes the heat of that reaction, as far as this thin cell and short search let it go", "the search could add or remove atoms at the chemical potentials given, as if from a reservoir, and the interface energy includes what that gained; had the two crystals been their only source, with pure elements left over, the same cells would give −1.66 J/m², or less if those elements reacted in turn"]}, "run_times": ["structure search with the learned potential PET-MAD (222 atoms): 1,164 s on 16 vCPUs (AMD EPYC).", "r²SCAN relaxation in our DFT code (222 atoms): 219 s on 16 vCPUs (AMD EPYC).", "r²SCAN single point in our DFT code (222 atoms): 1,109 s on 16 vCPUs (AMD EPYC)."]}